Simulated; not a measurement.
{"formula": "SrAgRhF6", "space_group": "P312", "property": "electric field gradients and quadrupole couplings", "method": {"name": "r²SCAN", "program": "dft", "known_error": "In our tests on 74 crystals, 83 quadrupole couplings of various elements lay typically 10% from the measured ones, and within 25% four times in five, though small ones can be far off."}, "notes": ["The gradients are for atoms at rest. Vzz is the tensor's principal value of largest size. A coupling is the size of eQVzz/h, for the isotope's tabulated quadrupole moment Q (Stone, IAEA, INDC(NDS)-0833, 2021).", "The remaining notes are on the crystal's structure and ground state.", "r²SCAN puts Cu's and Ag's filled d levels too high, so such a compound's gap is typically 1 to 2 eV too narrow, and can close."], "structure": {"cell": {"a": 5.774, "c": 4.96}, "sites": [["Ag", "1a", 0, 0, 0], ["Sr", "1d", "1/3", "2/3", 0.5], ["Rh", "1e", "2/3", "1/3", 0], ["F", "6l", 0.3882, 0.0447, 0.7728]], "relaxed_in": "r²SCAN", "starting_structure": "a calculated one from the Alexandria database"}, "values": {"sites": {"Ag": {"Vzz_1e21_V_per_m2": 4.86, "asymmetry": 0.0}, "Sr": {"Vzz_1e21_V_per_m2": 1.15, "asymmetry": 0.0, "Vzz_axis": "along c", "isotope": "87Sr", "quadrupole_coupling_size_MHz": 8.47, "highest_NQR_line_MHz": 1.41}, "Rh": {"Vzz_1e21_V_per_m2": -0.56, "asymmetry": 0.0}, "F": {"Vzz_1e21_V_per_m2": 13.5, "asymmetry": 0.34}}}, "ground_state": {"method": "r²SCAN", "program": "dft", "energy_above_hull_meV_per_atom": 49, "magnetic_order": "none"}, "run_times": {"this_property": ["r²SCAN single point with electric field gradients (9 atoms, 324 k-points): 7 s on 4 vCPUs (AMD EPYC)."]}}